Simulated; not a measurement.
{"property": "capture of carriers at a defect's level", "host": "Hf₀.₅Zr₀.₅O₂ in hafnia's polar orthorhombic form, with Hf and Zr in alternate (001) planes", "formula": "HfZrO4", "space_group": "Pc", "defect": "a vacancy of O next to a vacancy of O", "symbol": "v_O–v_O", "level": "(-1/-2)", "lies_on": "site 2 of O's 4 kinds (2 Hf and 1 Zr at a mean 2.11 Å in the crystal) and site 3 of O's 4 kinds (2 Hf and 2 Zr at a mean 2.19 Å in the crystal)", "method": "Every value is calculated by DFT, and not measured, in our plane-wave PAW DFT code. Each is under its method's name: the screened hybrid HSE06; DD-r²SCAN, which is r²SCAN with a share of 1/ε∞ = 0.205 of unscreened exact exchange; the middle-range hybrid HISS; or plain r²SCAN, whose gap is too narrow. The cell has 144 sites, on r²SCAN's lattice, with one mean-value k-point and smooth cutoffs centred on 510 eV (HSE06 and HISS) and 540 eV (DD-r²SCAN and r²SCAN). Each charge's start came from a search of many sites, shapes and spins in r²SCAN and HSE06, on an earlier build. HSE06 relaxed those starts. To find two states that a downhill path joins, one charge's structure is then given the other charge and relaxed. Each method relaxed both states at those spins, and followed each along the line through the minima, with closed shells kept unpolarised. Lower electronic states were searched for at both minima's structures, and not at the other points. The points take a looser SCF tolerance than the default, which moved a test's energy by under 0.2 meV. Where the carrier leaves its orbital on the defect, the difference of the two curves is extended as a straight line. Levels have Kumagai and Oba's correction (Phys. Rev. B 89, 195205), and count from that method's own band edges. The ions beyond the cell are added, as a second vibration that a point charge displaces, to the relaxation energies, Huang–Rhys factors, light, barriers and cross-sections. Cross-sections follow Alkauskas, Yan and Van de Walle (Phys. Rev. B 90, 075202), on each method's anharmonic curves. All take HSE06's electron–phonon coupling with the bands within 26 meV of the edge, uncorrected for the cell's charge, and a point charge's Sommerfeld factor at HSE06's harmonic mean mass. That analysis is by our own code. There is no spin–orbit coupling, dispersion term, vibrational entropy or narrowing of the gap by vibrations.", "lab_check": {"result": "This kind missed most of the marks that were set before it was compared with measurements. Only its levels passed. The figures are HSE06's, mostly for Si, Ge and GaN, and no gate oxide or silicon nitride was checked.", "levels": "Passed in HSE06 and DD-r²SCAN, and missed in the other two. 55 of 57 were found, and missed by 0.13 eV on average (10% of the gap), and by up to 0.67. DD-r²SCAN's missed by 0.13, HISS's by 0.18 and r²SCAN's by 0.28. Differences within a host missed by 0.14 eV, which is 90% of their mean size, though those over 0.2 eV had the right sign in 93% of pairs. The only three in oxides (Ga₂O₃ and ZnO) were all about 0.4 eV too shallow (34 to 71% of their depth). HSE06's gaps of GaN and AlN are 8% too narrow, and the other hybrids' 5 to 16% too wide. Oxides' gaps may be further off.", "relaxation_energies": "Missed. 20 were too large by 0.17 eV on average (53% of the measured mean), as an offset and not a factor, and the other hybrids' were larger still. In GaN about 0.07 eV of that comes from how the measured ones are defined. Changes within a host were good to 28%, and those over 0.1 eV had the right sign in 96% of pairs. Ten phonon energies were 37% too low, largely as they leave out the ions beyond the cell.", "light": "Missed. All 16 energies were too low, by 0.45 eV on average (17%; DD-r²SCAN's missed by 12% and HISS's by 11%) and by up to 1.3 in ZnO, though changes over 0.2 eV within a host all had the right sign. Ten widths in GaN were within 11% on average, but their order was unreliable.", "cross_sections": "Missed badly. 30 of 44 got a value. The 16 that release under three times their relaxation energy were off by a median factor of 10, and by up to 10⁵. The other 14 were off by a median factor of about 6,000, and by up to 10¹⁰ or more, nearly all too low, as were all 7 at attractive centres.", "barriers": "Missed. The cross-sections' own had a value for only 11, which missed by 0.02 eV on average, or as much as their size. Of the 16 classical barriers on the curves, 8 were under 0.1 eV, and the rest were 0.12 to 2.3 eV. So a high barrier or a small cross-section here doesn't show that the real capture is slow."}, "known_error": "A random sample, of 69 levels of 25 defects, was repeated in HSE06 in a cell about twice as large, at one k-point. In gaps over 2 eV the levels moved by 0.3% of the gap on average, the relaxation energies by 1.5% of their mean and the barriers by 5% of theirs. In narrower gaps those were 1.3%, 7% and 27%, the last mostly in a few cases. Cross-sections typically moved under twofold, but at worst by over 10⁵ (in Ge). By the later, fuller set of those repeats, about one in nine distances between the minima, and one in seven Huang–Rhys factors, moved by 10% or more. Searching 26 crossings in all coordinates changed their barriers by about 20% of their mean, and lowered 5 by over 0.1 eV. In a small cell, VASP's HSE06 repeated 172 sums of the two relaxation energies to 0.3% of their mean in the wider gaps, and to 0.5% in the narrower. In one more it ended in another electronic state, and was 55% higher. A barrier that rests on an extended curve is rough. Searching 61 defects again, with three times the random moves, found a lower state at 7 of their 183 stable charges (4%).", "definitions": "Q is the mass-weighted distance along the straight line from the higher charge's minimum (x = 0) to the lower's (x = 1). A charge's relaxation energy is its energy at the other's structure above its own minimum. Its phonon energy is from the cell's curvature along Q about that minimum, and its Huang–Rhys factor counts the phonons in its relaxation. A barrier on the curves is the least classical energy at which the two states meet, with the carrier at its band's edge. Tunnelling or a crossing off the line can make a real activation energy far lower, and a repulsive centre's field adds to it. Marcus's is (released − λ)²/4λ, for the mean relaxation energy λ, where the two are within twofold. A capture is inverted if it releases more than the final charge's relaxation energy. Light's energies are vertical ones, between the level and that band's edge. They're given where they lie in the gap and both charges keep the carrier on the defect, and don't show that it glows. A width is at half height, for a Gaussian. It takes one vibration along the line for all those in the cell, and so is narrower than they would give wherever soft and stiff ones both take part. A cross-section is for direct capture by many phonons alone, into one final structure, and is the coefficient over √(3kT/m), with the density-of-states mass. It leaves out capture through excited or hydrogen-like states, other vibrations, Auger capture and light, so a real one can be far larger. The carrier is taken to be in its band, though many oxides trap holes by themselves. A host's atom between the sites, with an empty site beside it, has sometimes just swung aside by about 1 Å, with its bonds whole. A small v is a vacancy.", "notes_with_values_in_HSE06_unless_they_name_another_method": ["In this host HSE06 traps a hole with no defect, about 0.35 eV from its band's edge. So a defect binds one only by as much as its level is deeper than that.", "Some of these results are doubtful; see the notes after them."], "band_gap_eV": {"HSE06": 5.62, "DD-r²SCAN": 6.33, "HISS": 6.49, "r²SCAN": 4.47}, "level_above_valence_band_eV": {"HSE06": 4.85, "DD-r²SCAN": 5.31, "HISS": 5.61, "r²SCAN": 4.05}, "distance_between_the_minima_u½Å": {"HSE06": 5.03, "DD-r²SCAN": 4.98, "HISS": 4.98, "r²SCAN": 4.82}, "longest_move_of_an_atom_Å": {"HSE06": 0.45, "DD-r²SCAN": 0.45, "HISS": 0.45, "r²SCAN": 0.43}, "part_of_each_relaxation_energy_from_ions_beyond_the_cell_eV": 0.29, "states": [{"charge": -1, "net_spin_μB": 1, "structure_in_HSE06": "A 3-fold site of O is empty. A 4-fold site of O is empty. The two empty sites are 2.81 Å apart.", "relaxation_energy_eV": {"HSE06": 0.73, "DD-r²SCAN": 0.75, "HISS": 0.78, "r²SCAN": 0.69}, "phonon_energy_meV": {"HSE06": 19, "DD-r²SCAN": 19, "HISS": 20, "r²SCAN": 19}, "Huang_Rhys_factor": {"HSE06": 27.0, "DD-r²SCAN": 27.0, "HISS": 29.0, "r²SCAN": 25.0}}, {"charge": -2, "net_spin_μB": 0, "structure_in_HSE06": "A 3-fold site of O is empty. A 4-fold site of O is empty. The two empty sites are 2.81 Å apart. Of the host's other atoms, these have drawn together: Zr–O from 3.23 to 2.47 Å.", "relaxation_energy_eV": {"HSE06": 0.75, "DD-r²SCAN": 0.76, "HISS": 0.8, "r²SCAN": 0.64}, "phonon_energy_meV": {"HSE06": 19, "DD-r²SCAN": 19, "HISS": 20, "r²SCAN": 18}, "Huang_Rhys_factor": {"HSE06": 27.0, "DD-r²SCAN": 28.0, "HISS": 29.0, "r²SCAN": 23.0}}], "electron_capture": {"reaction": "v_O–v_O(-1) + e⁻ → v_O–v_O(-2)", "centre": "repulsive", "energy_released_eV": {"HSE06": 0.77, "DD-r²SCAN": 1.02, "HISS": 0.89, "r²SCAN": 0.41}, "barrier_on_the_curves_eV": {"HSE06": 0.0, "DD-r²SCAN": 0.04, "HISS": 0.0, "r²SCAN": 0.03}, "Marcus's_barrier_eV": {"HSE06": 0.0, "DD-r²SCAN": 0.02, "HISS": 0.0, "r²SCAN": 0.02}, "emitted_light_eV": {"DD-r²SCAN": 0.26, "HISS": 0.08}, "absorbed_light_that_frees_the_carrier_eV": {"HSE06": 1.5, "DD-r²SCAN": 1.77, "HISS": 1.67, "r²SCAN": 1.1}, "direct_multiphonon_cross_section_at_300_K_cm²": {"HSE06": 1.1e-15, "DD-r²SCAN": 3.8e-16, "HISS": 9.4e-16, "r²SCAN": 5e-16}, "its_range_among_the_hybrids_in_decades": 0.5, "in_HSE06": {"coupling_eV_per_u½Å": 0.028, "coupling_taken_at": "v_O–v_O(-2)", "Sommerfeld_factor_at_300_K": 0.015, "coefficient_at_300_K_cm³_per_s": 9.6e-09, "cross_section_cm²": {"150 K": 3.6e-16, "450 K": 1.7e-15}, "its_activation_energy_near_300_K_eV": 0.03}}, "hole_capture": {"reaction": "v_O–v_O(-2) + h⁺ → v_O–v_O(-1)", "centre": "attractive", "energy_released_eV": {"HSE06": 4.85, "DD-r²SCAN": 5.31, "HISS": 5.61, "r²SCAN": 4.05}, "barrier_rests_on_an_extended_curve_in": "HSE06, DD-r²SCAN and HISS", "barrier_on_the_curves_eV": {"HSE06": "over 2.5", "DD-r²SCAN": "over 2.5", "HISS": "over 2.5", "r²SCAN": "over 2.5"}, "Marcus's_barrier_eV": {"HSE06": "over 2.5", "DD-r²SCAN": "over 2.5", "HISS": "over 2.5", "r²SCAN": "over 2.5"}, "emitted_light_eV": {"HSE06": 4.12, "DD-r²SCAN": 4.56, "HISS": 4.83, "r²SCAN": 3.36}, "its_width_at_0_K_eV": {"HSE06": 0.39, "DD-r²SCAN": 0.39, "HISS": 0.4, "r²SCAN": 0.39}, "absorbed_light_that_frees_the_carrier_eV": {"HSE06": 5.6, "DD-r²SCAN": 6.07, "HISS": 6.41}, "doubts_on_the_cross_section": "In HSE06 the capture releases over three times its relaxation energy, where one vibration gives far too little, and other routes usually take over. The coupling along the line is very weak, as it is where symmetry forbids it, so other vibrations, or a band just past the edge, may carry the capture. An attractive centre often captures much faster through its hydrogen-like states.", "direct_multiphonon_cross_section_at_300_K_cm²": {"HSE06": "under 1e-24", "DD-r²SCAN": "under 1e-24", "HISS": "under 1e-24", "r²SCAN": "under 1e-24"}, "in_HSE06": {"coupling_eV_per_u½Å": 0.0015, "coupling_taken_at": "v_O–v_O(-1)", "Sommerfeld_factor_at_300_K": 18.0}}, "agreement_between_methods": {"the_level_lies": {"in the gap's upper half": "HSE06, DD-r²SCAN, HISS and r²SCAN"}, "the_lower_barrier_on_the_curves_is": {"the electron's": "HSE06, DD-r²SCAN, HISS and r²SCAN"}, "the_electron's_capture_is": {"inverted": "HSE06, DD-r²SCAN and HISS", "not inverted": "r²SCAN"}, "the_hole's_capture_is": {"inverted": "HSE06, DD-r²SCAN, HISS and r²SCAN"}, "range_of_λ_among_the_hybrids_as_percent_of_its_mean": 7}, "atoms_in_HSE06": {"orbital_that_takes_the_carrier": "By Löwdin's projections at x = 0.5 and one k-point, which can make like atoms differ, it has 18% on Hf1 (mostly d), 17% on Zr1 (mostly d), 16% on Zr2 (mostly d), 8% on Zr4 (mostly d), 8% on Hf3 (mostly d) and 6% on Zr3 (mostly d), and 3% on the half of the atoms that is furthest from the defect.", "bonds_and_near_distances_that_change_most_Å_from_-1_to_-2": ["Zr2–O6 3.043 → 2.469", "O10–Zr2 2.181 → 2.685", "Zr2–O11 2.380 → 2.861", "Hf1–Zr2 3.585 → 3.133", "Hf3–Zr2 3.432 → 3.256", "Hf5–O9 3.164 → 3.001", "Zr5–O10 2.260 → 2.162", "Hf1–Zr1 3.727 → 3.633", "O11–Hf4 2.216 → 2.147"], "shortest_distances_between_a_vacancy's_neighbours_Å": ["Hf–Zr 3.33 → 3.32 (3.48 in the perfect crystal)", "Hf–Zr 3.43 → 3.26 (3.43 in the perfect crystal)", "Zr–Hf 3.35 → 3.35 (3.43 in the perfect crystal)", "Hf–Zr 3.59 → 3.13 (3.72 in the perfect crystal)", "Zr–Zr 3.39 → 3.35 (3.54 in the perfect crystal)", "Hf–Zr 3.50 → 3.47 (3.48 in the perfect crystal)"], "columns": "atom | place at x = 0, in Å from the defect's middle | move to x = 1, in Å | moments at x = 0 and 1, in μB | Bader charges likewise", "nearest_atoms": ["Zr1 | -1.59 0.36 -1.43 | 0.05 -0.01 0.03 | 0.22 0.00 | 2.19 2.14", "Hf1 | 1.23 0.26 0.99 | -0.06 0.00 0.00 | 0.20 0.00 | 1.93 2.00", "Zr2 | 0.89 -2.27 -1.53 | 0.03 0.30 0.34 | 0.01 0.00 | 2.31 1.73", "Hf2 | -1.42 2.69 0.94 | -0.01 0.01 0.00 | 0.04 0.00 | 2.19 2.18", "Hf3 | -1.39 -2.35 1.04 | -0.01 0.00 0.04 | 0.08 0.00 | 2.44 2.42", "Zr3 | 0.88 2.69 -1.49 | 0.01 -0.03 0.00 | 0.08 0.00 | 2.49 2.48", "O1 | -0.16 1.33 2.16 | -0.03 0.00 0.01 | 0.00 0.00 | -1.42 -1.42", "O2 | -0.35 -3.63 -0.27 | 0.01 0.04 0.00 | 0.00 0.00 | -1.42 -1.42", "O3 | -0.11 1.33 -2.77 | 0.01 0.00 -0.03 | 0.01 0.00 | -1.41 -1.42", "O4 | 0.33 3.69 0.29 | 0.00 -0.01 -0.01 | 0.00 0.00 | -1.40 -1.40", "O5 | 2.23 1.66 -0.27 | 0.03 0.00 0.01 | 0.01 0.00 | -1.41 -1.42", "O6 | 2.89 -0.76 0.20 | -0.15 -0.10 -0.14 | 0.00 0.00 | -1.40 -1.42", "O7 | -2.97 1.70 -0.25 | 0.00 0.00 -0.01 | 0.01 0.00 | -1.40 -1.40", "O8 | -2.22 -0.64 0.35 | 0.02 0.01 0.02 | 0.00 0.00 | -1.41 -1.41", "O9 | 1.82 -0.69 -2.38 | 0.08 -0.05 -0.13 | 0.02 0.00 | -1.37 -1.37", "Zr4 | 0.89 -2.35 3.49 | -0.01 -0.01 -0.03 | 0.10 0.00 | 2.67 2.64", "O10 | -0.12 -3.71 -2.81 | -0.06 -0.07 -0.03 | 0.00 0.00 | -1.39 -1.39", "O11 | 2.54 -3.38 -2.85 | 0.10 -0.11 -0.06 | 0.00 0.00 | -1.38 -1.36", "Zr5 | -1.71 -4.69 -1.53 | 0.03 0.03 -0.02 | 0.00 0.00 | 2.74 2.73", "Hf4 | 1.25 -4.69 -4.08 | -0.01 0.02 0.04 | 0.00 0.00 | 2.78 2.78", "Hf5 | 3.88 -2.35 -4.11 | -0.01 0.00 0.01 | 0.00 0.00 | 2.78 2.78"]}, "curves_in_HSE06": {"columns": "x | Q in u½Å | the cell's energy in eV above its own minimum, of v_O–v_O(-1) | of v_O–v_O(-2). Brackets mark a point that the curve leaves out, as one charge's electrons are changing their state there or before it, and a dash one that wasn't obtained.", "points": ["-0.96 | -4.81 | 2.662 | (3.566)", "-0.77 | -3.86 | 1.443 | 2.300", "-0.55 | -2.79 | 0.613 | 1.396", "-0.47 | -2.34 | 0.396 | 1.140", "0.00 | 0.00 | 0.000 | 0.463", "0.25 | 1.26 | 0.048 | 0.304", "0.50 | 2.51 | 0.143 | 0.172", "0.75 | 3.77 | 0.263 | 0.055", "1.00 | 5.03 | 0.444 | 0.000", "1.42 | 7.16 | 1.104 | 0.280", "1.60 | 8.05 | 1.593 | 0.627", "1.85 | 9.28 | 2.575 | 1.433", "2.08 | 10.47 | (3.912) | 2.638"]}, "host_crystal": {"primitive_cell_Å": ["0.0000 5.0511 0.0000", "-0.0077 0.0000 5.0781", "5.2654 0.0000 -0.0080"], "supercell_matrix": [[-2, 1, -1], [1, -2, -1], [-1, -2, 1]], "nearest_image_Å": 12.5, "means_over_directions_in_r²SCAN": {"optical_permittivity": 4.88, "static_permittivity": 23.6, "mean_longitudinal_optical_phonon_meV": 83}, "masses_of_one_band_and_valley_in_HSE06": {"electron": {"density_of_states": 1.8, "harmonic_mean": 1.8}, "hole": {"density_of_states": 2.5, "harmonic_mean": 1.7}}}, "notes_on_the_results": {"notes_with_values_in_HSE06_unless_they_name_another_method": ["This v_O–v_O(-1) lies 0.07 eV above the lowest that was found at that charge, which lies on site 3 of O's 4 kinds (2 Hf and 2 Zr at a mean 2.19 Å in the crystal) and site 3 of O's 4 kinds (2 Hf and 2 Zr at a mean 2.19 Å in the crystal). The level between the two charges' lowest states, which needs a change of site, is at 4.92 eV from the valence band's edge.", "v_O–v_O(-1) is never the lowest charge (a negative U), by at least 0.04 eV: 0 and -2 are equal at 4.96 eV from the valence band's edge, though their lowest states and its own aren't all on one kind of site."]}, "run_times": ["HSE06 relaxation and search for lower electronic states in our DFT code, 4 runs (142 atoms): 31 to 46 s each on one H100.", "HSE06 in our DFT code: both charges' relaxations, the points of both curves, and the searches for lower electronic states (142 atoms): 265 s on one H100.", "HSE06 relaxation of the perfect supercell, and band edges in the primitive cell, in our DFT code (144 atoms): 24 s on one H200.", "HSE06 electron–phonon couplings with the band edges in our DFT code (142 atoms): 145 s on one H100.", "DD-r²SCAN in our DFT code: both charges' relaxations, the points of both curves, and the searches for lower electronic states (142 atoms): 387 s on one H100.", "DD-r²SCAN relaxation of the perfect supercell, and band edges in the primitive cell, in our DFT code (144 atoms): 24 s on one H200.", "HISS in our DFT code: both charges' relaxations, the points of both curves, and the searches for lower electronic states (142 atoms): 322 s on one H100.", "HISS relaxation of the perfect supercell, and band edges in the primitive cell, in our DFT code (144 atoms): 34 s on one H200.", "r²SCAN in our DFT code: both charges' relaxations, the points of both curves, and the searches for lower electronic states (142 atoms): 1,203 s on 32 vCPUs (AMD EPYC 9755).", "r²SCAN relaxation of the perfect supercell, and band edges in the primitive cell, in our DFT code (144 atoms): 17 s on 32 vCPUs (AMD EPYC)."]}